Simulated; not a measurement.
{"formula": "InNbS2", "space_group": "P-6m2", "property": "plasma frequency and Fermi velocity", "method": {"name": "r²SCAN", "program": "The DFT code and BoltzTraP2 26.3.1", "known_error": "In our tests on 28 metals, its plasma frequencies missed the measured ones by 13% in the median and were mostly too high, most of all in the magnets Fe and FeSn, at 1.7 and 2.6 times the measured."}, "notes": ["BoltzTraP2 interpolated the bands from 450 irreducible k-points. The sums over the Fermi surface are at 300 K, without spin–orbit coupling. The plasma frequency is Drude's, unscreened. All electrons are taken to have one mean free path λ, which isn't calculated. Correlations that make electrons heavier are left out."], "values": {"plasma_frequency_eV": 2.33, "rms_fermi_velocity_1e5_m_per_s": 3.04, "resistivity_times_mean_free_path_1e-16_ohm_m2": 33.2, "lowest_plasma_frequency_eV": 2.14, "highest_plasma_frequency_eV": 2.42, "resistivity_times_mean_free_path_along_best_axis_1e-16_ohm_m2": 29.3, "resistivity_times_mean_free_path_along_worst_axis_1e-16_ohm_m2": 45.2}, "structure": {"cell": {"a": 3.361, "c": 8.244}, "sites": [["In", "1a", 0, 0, 0], ["Nb", "1b", 0, 0, 0.5], ["S", "2h", "1/3", "2/3", 0.3106]], "relaxed_in": "r²SCAN", "starting_structure": "a calculated one from the Materials Project"}, "ground_state": {"method": "r²SCAN", "program": "dft", "energy_above_hull_meV_per_atom": 38, "magnetic_order": "none"}, "notes_on_the_results": {"notes": ["The plasma frequency is 2.42 eV in the ab plane and 2.14 along c, with a root mean square of 2.33. On their own k-mesh, these sums have 0.45 states per eV and atom at the Fermi level.", "The resistivity times λ is 29.3 × 10⁻¹⁶ Ω m² in the ab plane and 45.2 along c, with a harmonic mean of 33.2.", "The remaining notes are on the crystal's structure and ground state.", "The crystal lies 38 meV per atom above another structure of this formula, one from the Materials Project in space group P-6m2 too but with its atoms arranged differently."]}, "run_times": {"this_property": ["r²SCAN single point with band energies, 5 runs (4 atoms, 720 k-points): from 10 s (bands at 320 k-points) to 16 s (bands at 450 k-points) on 4 vCPUs (AMD EPYC), summing to 68 s.", "BoltzTraP2, band interpolation and Boltzmann transport, 3 runs (4 atoms, 2 bands): from 3 s (210 irreducible k-points) to 8 s (450 irreducible k-points) on 4 vCPUs (AMD EPYC), summing to 15 s.", "Together these used 5.5 vCPU-minutes."]}}